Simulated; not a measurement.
{"formula": "Sc3Cu8Zn", "space_group": "R3m", "property": "orbital make-up of the electronic states", "method": {"name": "r²SCAN, with Löwdin's projections of the states", "program": "our DFT code", "known_error": "In our tests on 61 crystals, our DFT code and VASP agreed within 0.05 eV on a centre and 1 point on a share nine times in ten, but another choice of orbitals often changes a share by 10 to 60% of itself, and typically moves a centre by 0.1 eV, or by 0.3 for an early metal's d and 0.7 for a metal's p."}, "notes": ["Our DFT code projects the states on free atoms' orbitals, made orthogonal by Löwdin's method, and our own script averages over energy, so counts and shares are approximate.", "A shell's centre is the mean energy of the middle 80% of its filled states, over all its element's atoms, and its marks are the means around their 10% and 90% points. Its count includes its share of the bonds, so a formally empty shell has one too.", "In our tests against measurement (in arXiv:1505.05245 and arXiv:2007.11150), r²SCAN put the d states of Zn and Cd 1.6 to 3.2 eV too high.", "Energies are from the Fermi level, and states are counted down to −12 eV, or −17 for Sc 3d and Zn 3d. A shell may have gaps between its marks, so its centre is a mean and needn't be a level. Weight in a distant band can pull a mark far out, and the centre too.", "Densities of states are of both spins, and are converged to about 5%, except beside narrow peaks and in dips. Those at the Fermi level are averaged over about 0.1 eV, so beside a steep edge they take in its tail.", "The rest of the states lies in shells that aren't named, such as most elements' outer s, or in no orbital, as between the atoms. Most metals' empty p shells aren't projected on, so their neighbours' counts and shares take in part of that weight.", "The d shell of Sc is wide enough to take in part of the neighbours' states, so its weight in the filled states and at the Fermi level can be too high."], "structure": {"cell": {"a": 4.919, "c": 24.36}, "sites": [["Sc", "3a", 0, 0, 0], ["Sc", "3a", 0, 0, 0.1265], ["Sc", "3a", 0, 0, 0.5137], ["Cu", "3a", 0, 0, 0.3179], ["Cu", "3a", 0, 0, 0.8191], ["Cu", "9b", 0.1668, 0.8332, 0.4013], ["Cu", "9b", 0.1686, 0.8314, 0.9021], ["Zn", "3a", 0, 0, 0.6351]], "relaxed_in": "r²SCAN", "starting_structure": "a calculated one from the Alexandria database"}, "values": {"filled_shells": {"Sc 3d": {"electrons_per_atom": 2.0, "centre_eV": -2.16, "lower_mark_eV": -5.0, "upper_mark_eV": -0.2}, "Cu 3d": {"electrons_per_atom": 9.7, "centre_eV": -3.35, "lower_mark_eV": -4.5, "upper_mark_eV": -2.2}, "Zn 3d": {"electrons_per_atom": 10.0, "centre_eV": -7.41, "lower_mark_eV": -7.5, "upper_mark_eV": -7.2}}, "states_at_the_fermi_level_per_eV_per_atom": 0.61, "mean_states_per_eV_per_atom_in_ranges_from_the_fermi_level": {"−1.5 to 0 eV": 0.46, "−0.3 to 0 eV": 0.6, "0 to 0.3 eV": 0.55, "0 to 1.5 eV": 0.64}, "shares_at_the_fermi_level_percent": {"Sc 3d": 45, "Cu 3d": 17, "the rest": 38}, "states_at_the_fermi_level_per_eV_per_atom_of_its_element": {"Sc 3d": 1.11, "Cu 3d": 0.16, "Zn 3d": 0.006}}, "ground_state": {"method": "r²SCAN", "program": "our DFT code", "energy_above_hull_meV_per_atom": 31, "magnetic_order": "none"}, "notes_on_the_results": {"notes": ["Within 1.5 eV of the Fermi level the density of states, per eV and atom and averaged over about 0.1 eV, is highest (0.91) at +0.90 eV. It stays above half of that from −0.83 to +1.43 eV. Within 1.5 eV of the Fermi level it is lowest (0.31) at −1.25 eV."]}, "run_times": {"this_property": ["Our DFT code, r²SCAN single point with density of states (12 atoms, 9×9×9 k-mesh, 16×16×16 k-mesh for the density of states): 75 s on 16 vCPUs (AMD EPYC)."]}}